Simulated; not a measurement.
{"formula": "Ba2TeS", "space_group": "R3m", "property": "relaxed structure and formation energy", "method": {"name": "r²SCAN+rVV10", "program": "dft"}, "notes": ["A learned potential took the relaxation's first steps, and DFT finished it. No distortion of lower symmetry was looked for, except any that an order of spins or orbitals brings, so the crystal may be unstable against one.", "The values with spin–orbit coupling rest on a further run, with no atom moved. All the others leave it out.", "The hull is built from a list of measured and predicted phases of these elements, in the same method. Most of those were relaxed by a learned potential and then loosely by DFT, which in a few left the potential's cell as it was.", "A label such as Ba1 counts that element's sites, in the structure's order.", "The formation energy is relative to bcc Ba, trigonal Te and orthorhombic S₈.", "The gap in r²SCAN+rVV10 is typically 20 to 30% too narrow, by our tests.", "With spin–orbit coupling a gap in r²SCAN+rVV10 is usually too narrow, so it needn't be nearer the real one than the gap without."], "caution": "Some of these results are doubtful; see the notes after them.", "structure": {"cell": {"a": 4.629, "c": 24.288}, "sites": [["Ba", "3a", 0, 0, 0], ["Ba", "3a", 0, 0, 0.1828], ["Te", "3a", 0, 0, 0.4241], ["S", "3a", 0, 0, 0.5926]], "relaxed_in": "r²SCAN+rVV10", "before_relaxation": {"source": "a calculated one from the Alexandria database", "space_group": "R3m", "cell": {"a": 4.682, "c": 24.504}, "sites": [["Ba", "3a", 0, 0, 0], ["Ba", "3a", 0, 0, 0.1829], ["Te", "3a", 0, 0, 0.4242], ["S", "3a", 0, 0, 0.5926]]}}, "values": {"formation_energy_eV_per_atom": -2.188, "energy_above_hull_meV_per_atom": 93, "cohesive_energy_eV_per_atom": 4.7, "band_gap_eV": 1.94, "gap_is_direct": false, "least_direct_gap_eV": 2.2, "density_g_per_cm3": 4.8, "volume_Å3_per_atom": 37.56, "magnetic_order": "none", "formation_energy_with_spin_orbit_eV_per_atom": -2.186, "band_gap_with_spin_orbit_eV": 1.72, "least_direct_gap_with_spin_orbit_eV": 2.1, "dimensions_of_bonding": 3, "is_polar": true, "nearest_neighbours_Å": {"Ba–S": 3.22, "Ba–Te": 3.46}, "neighbours": {"Ba1": "3 S at 3.22 Å and 3 Te at 3.46 Å [BaS₃Te₃ octahedron, angles 84 to 92°]", "Ba2": "3 S at 3.25 Å and 3 Te at 3.48 Å [BaS₃Te₃ trigonal prism]", "Te": "6 Ba (3 at 3.46 and 3 at 3.48 Å)", "S": "6 Ba (3 at 3.22 and 3 at 3.25 Å)"}, "lowest_mixture_of_other_formulas": [{"formula": "BaS", "space_group": "Fm-3m", "share_of_atoms": 0.5, "formation_energy_eV_per_atom": -2.448, "structure_is_from": "the Materials Project"}, {"formula": "BaTe", "space_group": "Fm-3m", "share_of_atoms": 0.5, "formation_energy_eV_per_atom": -2.114, "structure_is_from": "the Materials Project"}], "energy_above_that_mixture_meV_per_atom": 93}, "notes_on_the_results": {"notes": ["Through its 3 Te and 3 S, each Ba shares a face with 1 Ba, edges with 9 Ba, and corners with 9 Ba (Ba–Te/S–Ba 135 to 179°).", "Another structure of this formula, one from Alexandria in space group R-3m, lies 62 meV per atom below the crystal. That structure has a formation energy of −2.250 eV per atom and 37.6 Å³ per atom, and is listed with 4 atoms in its primitive cell. On its own mesh of k-points, that structure's gap is 1.9 eV in r²SCAN+rVV10.", "No moments survive from a start with parallel spins.", "The band gap is indirect, from the zone-boundary point k = (0, 0, 1.5) to the zone-boundary point k = (0, 0.5, 1). The least direct gap lies at the zone-boundary point k = (0, 0.5, 1). Here k is in the reciprocal axes of the conventional cell."], "on_the_method": {"known_error": "On compounds with a large volume per atom in our tests, it missed measured formation enthalpies by 0.06 eV per atom and volumes by 1.7% on average. Its competing phases and elements may have used any of our builds. Put on one zero, their energies agreed within 0.13 meV per atom in nine of ten, but about one magnetic run in fifty ended in another state."}}, "run_times": {"relaxation_and_ground_state": ["The learned potential PET-MAD, first guess at the structure, which DFT may not use (4 atoms): 12 s on 4 vCPUs (Intel Xeon).", "r²SCAN+rVV10 single point, 2 runs (4 atoms): 5 s (49 k-points) and 15 s (64 k-points, spin-polarised) on 4 vCPUs (Intel Xeon).", "r²SCAN+rVV10 relaxation, 2 runs (4 atoms): 11 s (256 k-points, 2 steps) and 17 s (64 k-points, 5 steps) on 4 vCPUs (Intel Xeon).", "r²SCAN+rVV10 single point with band energies, 2 runs (4 atoms, 64 k-points): 10 s (bands at 48 k-points) and 10 s (bands at 9 k-points) on 4 vCPUs (Intel Xeon).", "r²SCAN+rVV10+SOC single point with band energies (4 atoms, 49 k-points, bands at 10 k-points): 11 s on 4 vCPUs (Intel Xeon).", "r²SCAN+rVV10+SOC single point with band energies (4 atoms, 49 k-points, with a search for the band edges over many further k-points): 6 s on 16 vCPUs (Intel Xeon).", "Together these used 7.7 vCPU-minutes."]}}